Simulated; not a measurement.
{"formula": "Mg2VO3", "space_group": "Immm", "property": "lattice thermal conductivity", "of": {"temperature_K": 600}, "method": {"name": "the phonons' Boltzmann equation with three-phonon, four-phonon and isotope scattering but none by spins, and wave-like tunnelling between branches, on forces from r²SCAN+U", "program": "The DFT code, phono3py 4.13 and FourPhonon 1.3, with our own scripts for the force constants", "known_error": "In our test of r²SCAN near 300 K on 44 crystals that are bonded in three dimensions, it lay typically 13% above single crystals' measured values and 50% above polycrystals', and one in ten was off by a factor of 2. None of those was a metal or a magnet, or held hydrogen."}, "notes": ["The crystal is taken as perfectly ordered, and any mixing of its elements on one kind of site, as in a solid solution, would usually lower the conductivity, and greatly if their masses differ widely.", "The conductivity is a mean over directions, for the perfect lattice as it is at 0 K, whether or not that survives to this temperature.", "The force constants were fitted to the forces in 76 randomly displaced supercells, with Born charges found by perturbation theory with PBEsol+U, on the crystal as relaxed in that, with a U of 2.4 eV on V.", "The strongest bonds set the cubic forces' share, which says little of a loosely held atom.", "The carriers' medians are weighted by the heat that each mode carries, and that of the free path needn't be the product of the other two. These medians follow whichever modes still carry the heat, so more scattering can raise them.", "Branches are counted from the lowest at each wavevector.", "The phonons' mesh has 2,210 wavevectors, and a listed mode's share of the heat is that of all its equivalent wavevectors together. The modes nearest Γ also stand for the longer waves that the mesh misses, so their shares, and those of the lowest frequencies, depend on the mesh.", "Tunnelling between branches is in the conductivity, and is left out of the shares of the heat and of the medians.", "The grains' walls are taken to scatter every phonon. The values by axis within one grain have the bulk crystal's tunnelling.", "An element's sites are numbered in the order in which the structure lists them.", "The heat capacity and the diffusivity too are the vibrations' alone.", "Wavevectors q are in the reciprocal axes of the conventional cell.", "The remaining notes are on the crystal's structure and ground state.", "In our tests on oxides, the gap in r²SCAN with a U missed measured ones by 0.5 eV on average, and was about as often too wide as too narrow.", "r²SCAN+U can choose the wrong magnetic order, or give one to a crystal that really has none."], "caution": "The crystal's structure or ground state is in some doubt; see the notes after the results.", "structure": {"cell": {"a": 2.973, "b": 4.262, "c": 9.061}, "sites": [["Mg", "4i", 0, 0, 0.3336], ["V", "2a", 0, 0, 0], ["O", "2d", 0.5, 0, 0.5], ["O", "4j", 0.5, 0, 0.1734]], "relaxed_in": "r²SCAN+U (U = 1 eV on V)", "starting_structure": "a calculated one from the Open Quantum Materials Database"}, "values": {"conductivity_W_per_m_K": 15, "conductivity_by_axis_W_per_m_K": {"a": 17, "b": 15, "c": 14}, "isotopically_pure_conductivity_W_per_m_K": 15, "conductivity_in_100_nm_grains_W_per_m_K": 10, "conductivity_by_axis_within_one_100_nm_grain_W_per_m_K": {"a": 12, "b": 9.4, "c": 8.8}, "frequency_below_which_heat_is_carried_in_100_nm_grains_cm-1": {"50%": 195, "90%": 368}, "percent_of_heat_by_the_lowest_three_branches_in_100_nm_grains": 67, "lattice_thermal_diffusivity_mm2_per_s": 3.8, "isochoric_heat_capacity_MJ_per_m3_K": 4.02, "heat_carriers": {"median_free_path_nm": 21, "median_speed_km_per_s": 5.0, "median_lifetime_ps": 4.1, "percent_of_heat_capacity_that_carries_half_the_heat": 1.1}, "frequency_below_which_heat_is_carried_cm-1": {"50%": 139, "90%": 325}, "percent_of_heat_by_frequency_cm-1": {"0 to 50": 16, "50 to 100": 22, "100 to 150": 15, "150 to 200": 14, "200 to 250": 11, "250 to 300": 8, "300 to 350": 6, "350 to 400": 3, "over 400": 5}, "percent_of_heat_by_branch": {"1": 39, "2": 22, "3": 18, "4": 3, "5": 3, "6": 4, "7 to 18": 12}, "modes_that_carry_the_most_heat": [{"branch": 1, "at": "q = (0, 1/13, 0)", "equivalent_wavevectors": 2, "frequency_cm-1": 32, "speed_km_per_s": 5.2, "lifetime_ps": 220, "percent_of_heat": 4.3}, {"branch": 1, "at": "q = (1/17, 0, 0)", "equivalent_wavevectors": 2, "frequency_cm-1": 35, "speed_km_per_s": 5.3, "lifetime_ps": 170, "percent_of_heat": 3.8}, {"branch": 2, "at": "q = (0, 1/13, 0)", "equivalent_wavevectors": 2, "frequency_cm-1": 32, "speed_km_per_s": 5.2, "lifetime_ps": 190, "percent_of_heat": 3.7}, {"branch": 1, "at": "q = (0, 0, 1/5)", "equivalent_wavevectors": 2, "frequency_cm-1": 38, "speed_km_per_s": 5.2, "lifetime_ps": 130, "percent_of_heat": 3.4}, {"branch": 1, "at": "q = (1/17, 0, 1/5)", "equivalent_wavevectors": 4, "frequency_cm-1": 52, "speed_km_per_s": 5.2, "lifetime_ps": 79, "percent_of_heat": 3.1}, {"branch": 2, "at": "q = (1/17, 0, 1/5)", "equivalent_wavevectors": 4, "frequency_cm-1": 53, "speed_km_per_s": 5.2, "lifetime_ps": 58, "percent_of_heat": 2.3}, {"branch": 1, "at": "q = (1/17, 1/13, 1/5)", "equivalent_wavevectors": 8, "frequency_cm-1": 61, "speed_km_per_s": 5.2, "lifetime_ps": 30, "percent_of_heat": 2.1}, {"branch": 3, "at": "q = (1/17, 1/13, 0)", "equivalent_wavevectors": 4, "frequency_cm-1": 77, "speed_km_per_s": 8.6, "lifetime_ps": 14, "percent_of_heat": 1.4}], "heat_capacity_weighted_anharmonic_linewidth_percent_of_frequency": 1.8, "cubic_forces_at_classical_thermal_displacements_percent_of_harmonic": 20, "four_phonon_percent_of_heat_carrying_phonons_scattering": 13, "tunnelling_percent_of_conductivity": 3}, "ground_state": {"method": "r²SCAN+U", "program": "dft", "energy_above_hull_meV_per_atom": 5, "magnetic_order": "antiferromagnetic"}, "notes_on_the_results": {"notes": ["The forces are those of the antiferromagnetic state that was calculated, at 0 K. Its spins then have less symmetry than the crystal, so the fit averages the force constants over their domains, and misses the harmonic forces by 0.7%. Heat that the spins carry is left out, and so is their scattering of phonons. That scattering would lower the lattice's part, above all where the spins are disordered. In our test at 300 K, MnF₂, MnO and MnTe, and NiO and Fe₂O₃ with a U, came out at 0.7 to 1.4 times their measured conductivities, but Cr₂O₃ at 3.4 times.", "The conductivity would be 23% higher without four-phonon scattering, and unchanged in the relaxation-time approximation.", "Our own correction for the longest sound waves, which phono3py's mesh samples poorly, gives 11% of the conductivity.", "Tunnelling isn't calculated again for the mean values without four-phonon scattering, with one isotope of each element and in grains, but is held at 0.48 W/(m K).", "By the fitted force constants, the lowest optical mode at Γ is 271 cm⁻¹, moving the atoms mostly along a, with 52% of its kinetic energy on V and 42% on Mg; and the lowest mode of the waves that double the cell, at the zone-boundary point q = (0, 0, 1), is 179 cm⁻¹, moving the atoms mostly along a, with 70% of its kinetic energy on V and 22% on O (13% on O1).", "A separate calculation of its harmonic spectrum, by frozen waves, found no imaginary mode at its own wavevectors.", "The remaining notes are on the crystal's structure and ground state.", "The lowest calculated mixture of competing phases rests on the fitted energy of V, with which that metal's compounds are usually off by 0.1 eV for each of its atoms, and seldom by over 0.3. Alloys and other metal-rich compounds of V are left out in r²SCAN+U, and one of them might lower the mixture."]}, "run_times": {"this_property": ["Drawing of randomly displaced supercells: 2 s on 4 vCPUs (AMD EPYC).", "r²SCAN+U single point, 72 runs (spin-polarised): from 9 s (48 atoms, 2×2×2 k-mesh) to 32 s (48 atoms, 12 k-points) on 16 vCPUs (AMD EPYC), summing to 20 min.", "r²SCAN+U single point, 8 runs (36 atoms, spin-polarised): from 17 s (2×2×2 k-mesh) to 23 s (9 k-points) on 4 vCPUs (AMD EPYC), summing to 2.6 min.", "PBEsol+U single point, 2 runs (12 atoms, spin-polarised): 8 s (100 k-points) and 18 s (7×7×7 k-mesh) on 4 vCPUs (AMD EPYC).", "PBEsol+U relaxation (12 atoms, 100 k-points, spin-polarised, 5 steps): 5 s on 16 vCPUs (AMD EPYC).", "PBEsol+U single point with band energies (12 atoms, 7×7×7 k-mesh, bands at 151 k-points, spin-polarised): 13 s on 16 vCPUs (AMD EPYC).", "PBEsol+U single point with band energies (12 atoms, 7×7×7 k-mesh, bands at 10 k-points, spin-polarised): 16 s on 4 vCPUs (AMD EPYC).", "PBEsol+U DFPT permittivity and Born charges with their ground state (12 atoms, 135 k-points, 240-point k-mesh for the field's response in a reduced basis, 896-point k-mesh for the sum of the electric susceptibility, spin-polarised): 2.9 min on 16 vCPUs (AMD EPYC).", "phono3py and FourPhonon, phonon Boltzmann transport with three-phonon scattering and randomly sampled four-phonon processes, after a fit of force constants to given forces (6 atoms, 2,210 three-phonon q-points): 4.7 min on 16 vCPUs (AMD EPYC).", "Together these used 7.7 vCPU-hours."]}}